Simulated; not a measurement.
{"formula": "Ba3SiO5", "space_group": "I4/mcm", "property": "point defect", "of": {"defect": "N on O's site", "site": ["O", "16l", 0.1272, 0.6272, 0.3373]}, "method": {"name": "r²SCAN supercell at one k-point, searched from several starting structures in PBEsol, relaxed in VASP, given its energies by single points in our DFT code, corrected for its size, and set against HSE06's band edges", "program": "VASP 6.6.1 for the supercells' structures, with our DFT code for their energies, our DFT code for the band edges and the permittivity, and pydefect 0.10.1 for the correction", "known_error": "Twenty-four acceptors' levels were 0.26 eV from measured ones on average, and mostly too deep; formation energies were 0.5 eV off for Schottky and Frenkel pairs, nearly all in halides, and a like calculation of neutral oxygen vacancies was 0.8 eV off. All those tests but the oxygen vacancies' had VASP's energies for the supercells, and not our DFT code's. The cells weren't relaxed again in our DFT code, which would usually change the energies only slightly. A capture's relaxation and emission peak are more sensitive to that."}, "notes": ["The remaining notes are on the crystal's structure and ground state.", "The gap in r²SCAN is typically 20 to 30% too narrow, by our tests."], "caution": "Some of these results are doubtful; see the notes after them.", "values": {"host_band_gap_eV": 5.01, "stable_charges": null, "transition_levels": [{"charges": "0/-1", "above_valence_band_eV": 1.56, "below_conduction_band_eV": 3.46}], "formation_energy_with_fermi_level_at_valence_band_top_eV": {"+1": null, "0": 1.7, "-1": 3.26}, "formation_energy_with_fermi_level_in_mid_gap_eV": 0.75, "growth_for_these_energies": {"favours_the_defect": "most", "chemical_potentials_from_elements_at_0_K_eV": {"N": -1.03, "O": -4.65}, "in_equilibrium_with": ["N₂ gas at 1000 K and 1 bar", "solid BaO from the Materials Project", "solid BaSiN₂ from the Materials Project"]}, "unpaired_electrons": {"0": 1, "-1": 0}, "capture_of_a_carrier": {"charge_before": 0, "captures": "electron", "zero_phonon_line_eV": 3.46, "relaxation_energy_eV": 1.07, "mean_phonon_energy_meV": 61, "huang_rhys_factor": 17.6, "classical_barrier_to_nonradiative_capture_eV": 1.34, "emission_peak_if_radiative_eV": 2.39, "emission_width_at_300_K_eV": 0.66}}, "structure": {"cell": {"a": 7.299, "c": 11.273}, "sites": [["Ba", "4a", 0, 0, 0.25], ["Ba", "8h", 0.1824, 0.6824, 0], ["Si", "4b", 0, 0.5, 0.25], ["O", "4c", 0, 0, 0], ["O", "16l", 0.1272, 0.6272, 0.3373]], "relaxed_in": "r²SCAN", "starting_structure": "a measured one from the Crystallography Open Database"}, "ground_state": {"method": "r²SCAN", "program": "our DFT code", "energy_above_hull_meV_per_atom": 0, "magnetic_order": "none"}, "notes_on_the_results": {"notes": ["Charges from +3 to −1 were calculated, in a supercell of 72 atoms whose images lie 10.3 Å apart. There, at one mean-value k-point, away from Γ, VASP relaxed 14 defect structures with PBEsol, and then, with r²SCAN, the best at each charge that the defect held. A relaxation stops, often at its first step in the second functional, once it is predicted to gain under 4 meV more in the first or 8 meV in the second, and that gain is counted. One that runs out of steps may have up to 50 meV left. The size correction (after Kumagai and Oba) uses a static permittivity of 20 to 28 by axis. Of two sites it is on the one that is lowest at a charge of −1, by 1.12 eV in PBEsol. Its other charges were started only there, and on another site its levels may differ.", "Aligned by the mean electrostatic potential, HSE06's valence-band top lies 0.76 eV below r²SCAN's, and its conduction-band bottom 0.37 eV above r²SCAN's, whose gap is 3.89 eV with the supercell's settings. Unless it is said below, a deep level stays put while those edges move, so its depth changes by that edge's shift.", "The formation energies and levels are from single points in our DFT code with r²SCAN, at the same k-point, on the structures that VASP relaxed: the perfect cell's and the defect's at charges of +1, 0 and −1. The elements' energies are our DFT code's too, as the chemical potentials are. The structures, the spins, the orbitals that decide which states count and the relaxation that follows a capture are VASP's. So are r²SCAN's own gap and band edges above, and the energy by which the perfect crystal traps a carrier, which therefore compares only roughly with the energies here. Any other structure's energy is VASP's, plus the two codes' difference at the nearest of those charges.", "It isn't known whether the defect can turn positive.", "At a charge of −1, it has 1 Si at 1.68 Å, where O had 1 Si at 1.64 Å. At a charge of 0, with one unpaired electron and 75% of the atoms' spin on one N, it has 1 Si at 1.72 Å, where O had 1 Si at 1.64 Å.", "At a charge of +1 it or the atoms near it can rearrange, but the best such structure that was found didn't come out stable: it has 1 Si at 1.69 Å and 1 O at 1.73 Å, where O had 1 Si at 1.64 Å, and lies 0.4 Å off the site.", "At a charge of 0 the defect can capture an electron from the conduction-band bottom, which frees 3.46 eV. The atoms then move, by 3.6 amu^½ Å in mass-weighted distance, and give 1.07 eV to phonons, so the emission peaks at 2.39 eV. Of that relaxation, 0.42 eV is the correction for the cell's size, mostly for the ions' polarisation beyond it. The motion and its forces are only those within the cell. By the forces that set off that motion, the phonons' mean energy is 61 meV, and so the Huang–Rhys factor is 18. That makes the band 0.60 eV wide at half its height in the cold, and 0.66 eV at 300 K. The two states' parabolas cross 1.3 eV up, which is the classical barrier to capture without light. Any error in HSE06's gap passes into these energies. Stiff modes rule the phonons' mean energy, so the Huang–Rhys factor is a lower bound. The electron is taken from its band's edge, though by this method it first traps itself in this crystal, by perhaps 0.28 eV, which would lower the zero-phonon line by as much. In our tests in GaN, this method's emission peaks were 0.15 to 0.9 eV too low.", "N₂ and O₂ are taken as no richer than at 1000 K and 1 bar, and all else is at 0 K. With the Fermi level less than 1.76 eV below the conduction-band bottom its energy is below zero, so it would form until it had pushed the Fermi level back.", "Only the nearest neighbours are listed, so longer bonds may be left out. HSE06 often makes so wide a gap too narrow, by a few tenths of an eV or, in the widest, by over 2 eV, so levels may lie further from one edge or both than is given, and one just inside the true gap may be missed. The edges' error also passes into the formation energies of charged states, and of those with a shallow or localised carrier.", "With two or more holes, this defect may have a lower structure than the search found, since the atoms around it can then bond or move in more ways than were tried. So the values that this is likeliest to change aren't given, and the others are for the structures that were found."]}, "run_times": {"this_property": ["Our DFT code, r²SCAN single point, 5 runs: from 8 s (18 atoms, 32 k-points) to 68 s (72 atoms, 1 k-point) on 4 vCPUs, summing to 3.9 min.", "Our DFT code, HSE06 single point with band energies (18 atoms, 16 k-points, bands at 1 k-point): 31 s on 16 vCPUs (AMD EPYC).", "Our DFT code, r²SCAN single point with band energies (18 atoms, 75 k-points, bands at 4 k-points): 6 s on 4 vCPUs (AMD EPYC).", "Our DFT code, r²SCAN DFPT Γ-point phonons, permittivity and Born charges with their ground state (18 atoms, 32 k-points, 32-point k-mesh for the density and further k-points of its own for the field's response): 26 s on 16 vCPUs (AMD EPYC).", "pydefect, finite-size charge corrections, 16 runs: 2 to 4 s each on 4 vCPUs, summing to 41 s.", "Its runs, timed or not, include those on the perfect crystal, and any on an element, but not those behind its hull of competing phases."]}}